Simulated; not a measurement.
{"formula": "Ba2PdCuSn4", "space_group": "Amm2", "property": "plasma frequency and Fermi velocity", "method": {"name": "r²SCAN", "program": "The DFT code and BoltzTraP2 26.3.1", "known_error": "In our tests on 28 metals, its plasma frequencies missed the measured ones by 13% in the median and were mostly too high, most of all in the magnets Fe and FeSn, at 1.7 and 2.6 times the measured."}, "notes": ["BoltzTraP2 interpolated the bands from 418 irreducible k-points. The sums over the Fermi surface are at 300 K, without spin–orbit coupling. The plasma frequency is Drude's, unscreened. All electrons are taken to have one mean free path λ, which isn't calculated. Correlations that make electrons heavier are left out."], "values": {"plasma_frequency_eV": 3.89, "rms_fermi_velocity_1e5_m_per_s": 6.16, "resistivity_times_mean_free_path_1e-16_ohm_m2": 20.7, "lowest_plasma_frequency_eV": 2.93, "highest_plasma_frequency_eV": 4.52, "resistivity_times_mean_free_path_along_best_axis_1e-16_ohm_m2": 15.0, "resistivity_times_mean_free_path_along_worst_axis_1e-16_ohm_m2": 39.3}, "structure": {"cell": {"a": 4.675, "b": 4.843, "c": 19.598}, "sites": [["Ba", "2a", 0, 0, 0], ["Ba", "2b", 0.5, 0, 0.2191], ["Pd", "2a", 0, 0, 0.7916], ["Cu", "2b", 0.5, 0, 0.4319], ["Sn", "2a", 0, 0, 0.3623], ["Sn", "2a", 0, 0, 0.653], ["Sn", "2b", 0.5, 0, 0.567], ["Sn", "2b", 0.5, 0, 0.8618]], "relaxed_in": "r²SCAN", "starting_structure": "a calculated one from the Open Quantum Materials Database"}, "ground_state": {"method": "r²SCAN", "program": "dft", "energy_above_hull_meV_per_atom": 10, "magnetic_order": "none"}, "notes_on_the_results": {"notes": ["The plasma frequency is 4.52 eV along a, 4.04 along b and 2.93 along c, with a root mean square of 3.89. On their own k-mesh, these sums have 0.42 states per eV and atom at the Fermi level.", "The resistivity times λ is 15.0 × 10⁻¹⁶ Ω m² along a, 19.0 along b and 39.3 along c, with a harmonic mean of 20.7."]}, "run_times": {"this_property": ["r²SCAN single point with band energies (8 atoms, 196 k-points, bands at 66 k-points): 38 s on 4 vCPUs (AMD EPYC).", "r²SCAN single point with band energies, 4 runs (8 atoms, 196 k-points): from 19 s (bands at 172 k-points) to 36 s (bands at 320 k-points) on 16 vCPUs (AMD EPYC), summing to 2.0 min.", "BoltzTraP2, band interpolation and Boltzmann transport, 3 runs (8 atoms): from 5 s (4 bands, 66 irreducible k-points) to 5 s (5 bands, 418 irreducible k-points) on 4 vCPUs (Intel Xeon), summing to 15 s.", "Together these used 35 vCPU-minutes."]}}